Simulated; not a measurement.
{"formula": "AcAlF6", "space_group": "R-3m", "property": "spin–orbit splittings at the band edges", "method": {"name": "r²SCAN with spin–orbit coupling", "program": "dft", "known_error": "In our tests on 11 semiconductors with no atom heavier than tellurium, r²SCAN's split-off energies were typically 5% under the measured ones (in Carrier and Wei, arXiv:cond-mat/0403409), while its gaps are usually too narrow, and its spin splittings have had only one test against measurement (Sakano et al., arXiv:1205.3005)."}, "notes": ["The bands, and so the gap, were made self-consistent with spin–orbit coupling, with no atom moved.", "The crystal has an inversion, which with time reversal keeps every level twofold, so no band's spins are split.", "The remaining notes are on the crystal's structure and ground state.", "The gap of a halide in r²SCAN is typically 25 to 35% too narrow, by our tests."], "structure": {"cell": {"a": 7.057, "c": 6.803}, "sites": [["Al", "3a", 0, 0, 0], ["Ac", "3b", 0, 0, 0.5], ["F", "18h", 0.1168, 0.8832, 0.1614]], "relaxed_in": "r²SCAN", "starting_structure": "a calculated one from the Open Quantum Materials Database"}, "values": {"r²SCAN_gap_without_the_coupling_eV": 8.53, "r²SCAN_gap_with_the_coupling_eV": 8.55, "valence_top_at": "Γ", "conduction_bottom_at": "Γ", "valence_spin_splitting_meV": 0, "valence_spin_splitting_coefficient_α_eV_Å": 0, "conduction_spin_splitting_meV": 0, "conduction_spin_splitting_coefficient_α_eV_Å": 0}, "ground_state": {"method": "r²SCAN", "program": "dft", "energy_above_hull_meV_per_atom": 0, "magnetic_order": "none"}, "notes_on_the_results": {"notes": ["Without the coupling, neither edge is a threefold level that lies clear of the other bands, so no split-off energy is given."]}, "run_times": {"this_property": ["r²SCAN+SOC single point with band energies (8 atoms, 100 k-points, with a search for the band edges over many further k-points): 34 s on 16 vCPUs (Intel Xeon)."]}}